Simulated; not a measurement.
{"material": "amorphous SiO₂/largely crystalline HfO₂ with an oxide layer of 75% Nb and 25% Dy", "family": "dipole layers between amorphous silica and largely crystalline hafnia", "design": {"dopant": "Dy", "codopant": "Nb", "share": 75}, "added_cations_1e14_per_cm2": {"Dy": 1.81, "Nb": 5.44}, "method": "Learned potentials made this structure. NEP89 quenched the two films, and PET-MAD relaxed them, and then, with every mass set to 25 u, melted the middle of the stack at 5000 K, held it at 3200 K for 4.5 ps, cooled it to 1400 K in 9 ps and then to 100 K, and relaxed it. r²SCAN in our DFT code at 500 eV (PAW, Γ point, dipole correction) then relaxed it for up to 12 steps, towards 0.12 eV/Å. Atoms tagged 0 stayed where the potentials put them, and those tagged 2 moved as one body. The undoped stacks' and crystalline oxides' values were calculated beforehand in our DFT code, with the same PAW files. A threshold shift is the vacuum step of a blank, which is the same stack with a layer of HfO₂, less this stack's. The learned potential is poor for open 4f shells, so it melted Y in place of Dy, and only the DFT relaxation tells the two apart. There Dy is trivalent, with its 4f electrons held in the core, so their levels are left out of the gap.", "check_against_measurements": "This method missed its check: for six elements, differences between mean shifts were 0.32 V off, where 0.25 was allowed and predicting no change gives 0.44. That supports a large change's direction, and not its size. The other quantities are unchecked. Measured with Dy alone, in other stacks: about −0.25 V from a 1 nm cap, of which an unknown share reached the interface (Van Elshocht et al., Journal of Vacuum Science and Technology B 27, 209, 2009). No measured shift was compared for Nb.", "limits": "There is no silicon channel, gate metal or fixed charge, and the layer was put at the interface by hand. The potentials have no explicit long-range electrostatics. PET-MAD's energies favour large dipoles more than r²SCAN's do, so it probably exaggerates differences between layers. The slab's free faces can set its gap. The melt's height is fixed by an assumed volume for each oxide, which the added thickness mostly repeats.", "note": "This is one small glass. Its step scatters from glass to glass by 0.6 to 1.2 V, depending on the layer, so only the mean of many is a prediction. A state's shares are as our DFT code divides it among the atoms, and another division would give other shares.", "caution": "Some of these results are doubtful; see the notes after them.", "zero_of_the_shifts": "The blank only adds HfO₂ to HfO₂, which should shift nothing, yet its vacuum step lies 0.26 ± 0.05 V from that of the stack with no layer, for an unknown cause. So the zero of these shifts is unsure by about that much, and those from the blank were mostly more negative than the measured ones. This layer's mean shift is negative from the blank and positive from the stack with no layer, so the calculation doesn't show which way it moves a threshold.", "threshold_shift_of_all_cells_V": {"mean": -0.151, "standard_error": 0.07, "cells": 128, "mean_from_the_stack_with_no_layer": 0.113}, "r2SCAN": {"vacuum_step_hafnia_less_silica_eV": -0.498, "slab_gap_eV": 2.63, "highest_filled_state_shares": {"O": 0.96, "Si": 0.0, "Hf": 0.04, "Dy": 0.0, "Nb": 0.0}, "lowest_empty_state_shares": {"O": 0.32, "Si": 0.0, "Hf": 0.04, "Dy": 0.0, "Nb": 0.64}, "threshold_shift_V": -0.778, "largest_force_left_eV_per_angstrom": 0.107, "dopants": {"Dy": {"effective_coordination_number": 5.6, "oxygen_bond_angstrom": 2.306, "share_of_its_oxygens_on_Si": 0.64, "share_of_its_oxygens_on_Hf": 0.36}, "Nb": {"effective_coordination_number": 4.39, "oxygen_bond_angstrom": 1.9, "share_of_its_oxygens_on_Si": 0.22, "share_of_its_oxygens_on_Hf": 0.57}}, "Si_O_Si_bridges": 44, "oxygens_on_one_Si": 8, "O_O_bonds": 0}, "structure_from_the_learned_potentials": {"cell_angstrom": [10.5, 10.5, 30.0], "elements": "O O O O O O Si O Si Si Si O O O O O Si Si Si O O O O O O Si Si Si O O O Si O O O O Si O O O O Si O O O O Si Si O O Si Si O O Si O O O O O Si Si Si Si O O O Si O O O Si O O Hf O O Hf Hf Hf O O O Hf O O O O Hf O O O Hf O O Hf O O O O Hf O Hf O O Hf O O O O O O Hf Hf Hf O Hf Hf O O O Hf Hf O Hf O O O Hf O Hf O O O O O O O O Hf Hf O O Hf O Dy O O O Nb Dy O O O O O O Nb Nb O O Nb O O O O Nb O Nb O", "tags": "01000110010010111010110110011101111010000110111101110000110000011010101022221112112112212212212122211122122221112211111112221112121121212122221111111111111111111111111111", "positions_angstrom": [[2.609, 7.785, 8.464], [7.965, 5.639, 11.899], [5.663, 5.964, 8.681], [4.306, 8.141, 6.516], [8.296, 1.01, 6.352], [6.431, 7.839, 12.084], [7.674, 2.009, 12.886], [8.242, 5.737, 7.676], [5.286, 4.387, 8.615], [10.475, 8.79, 11.581], [10.488, 8.053, 6.63], [6.395, 3.799, 7.606], [4.421, 2.621, 12.536], [2.153, 3.563, 5.896], [5.334, 3.839, 10.148], [1.516, 9.956, 9.221], [1.371, 4.223, 12.221], [8.825, 5.439, 6.19], [1.305, 8.338, 9.171], [3.838, 4.085, 7.953], [4.62, 1.381, 10.155], [2.445, 5.316, 12.778], [0.274, 1.742, 6.186], [8.624, 3.306, 12.785], [3.977, 9.244, 11.969], [6.728, 1.001, 6.683], [0.624, 3.317, 6.43], [2.743, 9.259, 13.06], [7.804, 7.145, 9.872], [10.04, 10.177, 10.844], [6.477, 1.127, 8.311], [5.594, 0.314, 9.441], [10.461, 5.041, 12.409], [6.26, 9.992, 10.702], [6.759, 2.084, 11.553], [6.797, 8.0, 7.7], [0.466, 3.488, 9.621], [1.538, 8.068, 6.112], [9.853, 0.628, 8.38], [2.889, 5.972, 6.441], [6.051, 10.086, 6.259], [2.349, 6.335, 14.018], [0.74, 1.927, 10.024], [4.785, 4.361, 5.536], [2.946, 7.816, 13.767], [1.584, 4.19, 10.579], [5.215, 2.546, 11.153], [0.304, 0.448, 9.631], [9.567, 6.902, 5.892], [9.495, 3.953, 10.252], [5.643, 9.295, 12.042], [7.808, 7.196, 11.478], [9.976, 4.324, 5.86], [4.895, 9.647, 8.58], [7.15, 6.618, 8.493], [6.222, 2.207, 5.699], [0.83, 6.566, 14.553], [0.933, 7.843, 10.671], [7.487, 4.775, 5.427], [0.604, 3.731, 7.984], [3.409, 4.463, 6.419], [5.507, 8.925, 7.262], [6.265, 3.812, 5.985], [9.097, 4.481, 11.78], [4.784, 7.795, 16.092], [0.049, 7.833, 8.282], [1.236, 2.788, 12.982], [2.859, 7.511, 6.88], [1.055, 9.349, 12.72], [9.984, 9.557, 6.281], [5.946, 10.099, 13.436], [9.77, 0.587, 6.773], [8.921, 3.691, 22.559], [1.928, 8.942, 22.566], [7.171, 10.356, 23.044], [3.671, 1.296, 24.573], [1.643, 8.832, 16.402], [3.46, 9.07, 17.018], [3.59, 1.511, 18.011], [5.423, 2.443, 24.147], [9.936, 2.662, 18.997], [8.217, 4.779, 18.606], [3.676, 8.987, 24.524], [10.471, 9.642, 17.123], [0.247, 8.59, 18.926], [1.924, 6.22, 22.756], [7.174, 6.546, 24.569], [7.21, 2.446, 19.985], [7.173, 5.105, 23.043], [1.924, 3.692, 22.562], [10.424, 4.948, 20.764], [5.426, 3.689, 22.56], [3.672, 10.355, 23.048], [7.152, 8.576, 19.187], [8.923, 8.94, 22.563], [7.111, 6.541, 19.444], [0.174, 6.546, 24.571], [5.421, 0.968, 22.759], [7.173, 1.297, 24.569], [4.304, 2.468, 19.534], [0.256, 6.496, 19.558], [8.968, 3.167, 16.458], [8.922, 2.443, 24.144], [3.674, 3.738, 24.518], [5.472, 7.238, 20.433], [1.925, 7.691, 24.149], [1.923, 0.97, 22.758], [0.172, 1.298, 24.571], [3.675, 6.544, 24.569], [3.67, 10.066, 20.93], [7.348, 8.302, 14.831], [0.205, 5.67, 17.78], [0.173, 10.357, 23.047], [3.673, 5.105, 23.043], [8.914, 9.26, 20.213], [2.013, 7.201, 20.219], [5.443, 3.728, 20.419], [3.858, 6.351, 19.54], [7.243, 4.971, 20.932], [2.998, 5.576, 17.9], [9.504, 10.108, 15.235], [5.424, 7.692, 24.145], [1.923, 2.443, 24.147], [0.172, 8.988, 24.522], [5.479, 9.273, 20.303], [3.871, 8.365, 18.852], [4.08, 0.313, 16.379], [8.923, 0.967, 22.756], [1.934, 9.302, 20.248], [5.421, 8.94, 22.56], [7.133, 1.006, 18.438], [7.218, 10.294, 20.896], [5.424, 6.217, 22.754], [3.826, 4.948, 20.929], [7.17, 8.989, 24.519], [2.036, 2.947, 17.946], [7.173, 3.74, 24.521], [2.32, 10.495, 18.502], [0.17, 3.739, 24.518], [0.173, 5.107, 23.044], [8.924, 7.692, 24.148], [8.924, 6.219, 22.757], [0.206, 10.12, 20.923], [8.82, 3.686, 20.39], [9.596, 7.895, 16.574], [0.489, 0.962, 13.866], [3.923, 2.882, 16.227], [7.106, 6.72, 17.392], [8.722, 0.753, 13.144], [2.787, 4.34, 16.55], [4.586, 1.493, 14.378], [3.197, 5.591, 15.185], [8.946, 0.008, 18.503], [0.97, 4.113, 15.95], [6.132, 5.052, 15.64], [8.975, 7.189, 20.177], [8.614, 5.53, 15.569], [0.175, 2.772, 17.297], [7.666, 10.262, 14.76], [5.367, 0.214, 18.74], [0.515, 1.16, 16.442], [10.2, 6.273, 16.041], [7.109, 0.204, 16.414], [5.519, 5.152, 18.926], [9.12, 8.042, 12.03], [2.752, 0.145, 13.894], [7.461, 4.255, 16.905], [6.583, 2.712, 17.398], [6.377, 6.961, 15.764], [6.831, 1.817, 14.285]]}, "structure_after_r2SCAN": {"cell_angstrom": [10.5, 10.5, 30.0], "elements": "O O O O O O Si O Si Si Si O O O O O Si Si Si O O O O O O Si Si Si O O O Si O O O O Si O O O O Si O O O O Si Si O O Si Si O O Si O O O O O Si Si Si Si O O O Si O O O Si O O Hf O O Hf Hf Hf O O O Hf O O O O Hf O O O Hf O O Hf O O O O Hf O Hf O O Hf O O O O O O Hf Hf Hf O Hf Hf O O O Hf Hf O Hf O O O Hf O Hf O O O O O O O O Hf Hf O O Hf O Dy O O O Nb Dy O O O O O O Nb Nb O O Nb O O O O Nb O Nb O", "tags": "01000110010010111010110110011101111010000110111101110000110000011010101022221112112112212212212122211122122221112211111112221112121121212122221111111111111111111111111111", "positions_angstrom": [[2.609, 7.785, 8.464], [8.125, 5.715, 11.93], [5.663, 5.964, 8.681], [4.306, 8.141, 6.516], [8.296, 1.01, 6.352], [6.556, 7.884, 12.077], [7.91, 2.09, 12.79], [8.242, 5.737, 7.676], [5.286, 4.387, 8.615], [10.607, 8.84, 11.58], [10.488, 8.053, 6.63], [6.395, 3.799, 7.606], [4.59, 2.73, 12.497], [2.153, 3.563, 5.896], [5.407, 3.846, 10.122], [1.542, 9.981, 9.144], [1.578, 4.354, 12.099], [8.825, 5.439, 6.19], [1.314, 8.363, 9.147], [3.838, 4.085, 7.953], [4.733, 1.365, 10.212], [2.689, 5.457, 12.544], [0.274, 1.742, 6.186], [8.835, 3.4, 12.759], [4.176, 9.393, 11.824], [6.728, 1.001, 6.683], [0.624, 3.317, 6.43], [2.959, 9.375, 12.93], [7.846, 7.141, 9.857], [10.142, 10.2, 10.827], [6.477, 1.127, 8.311], [5.648, 0.29, 9.439], [10.666, 5.166, 12.327], [6.451, 9.997, 10.621], [6.937, 2.161, 11.494], [6.797, 8.0, 7.7], [0.54, 3.519, 9.606], [1.538, 8.068, 6.112], [9.853, 0.628, 8.38], [2.889, 5.972, 6.441], [6.051, 10.086, 6.259], [2.685, 6.447, 13.809], [0.791, 1.953, 10.006], [4.785, 4.361, 5.536], [3.269, 7.933, 13.584], [1.714, 4.238, 10.46], [5.369, 2.572, 11.13], [0.35, 0.481, 9.599], [9.567, 6.902, 5.892], [9.602, 4.029, 10.246], [5.829, 9.366, 11.992], [7.929, 7.25, 11.46], [9.976, 4.324, 5.86], [4.895, 9.647, 8.58], [7.15, 6.618, 8.493], [6.222, 2.207, 5.699], [1.181, 6.715, 14.358], [1.015, 7.87, 10.653], [7.487, 4.775, 5.427], [0.604, 3.731, 7.984], [3.409, 4.463, 6.419], [5.507, 8.925, 7.262], [6.265, 3.812, 5.985], [9.28, 4.589, 11.77], [5.159, 7.939, 15.849], [0.049, 7.833, 8.282], [1.48, 2.946, 12.889], [2.859, 7.511, 6.88], [1.265, 9.423, 12.632], [9.984, 9.557, 6.281], [6.162, 10.198, 13.35], [9.77, 0.587, 6.773], [9.48, 3.965, 22.3], [2.488, 9.216, 22.307], [7.731, 10.63, 22.786], [4.231, 1.57, 24.314], [2.066, 8.992, 16.196], [3.882, 9.239, 16.81], [4.128, 1.703, 17.827], [5.982, 2.717, 23.888], [10.454, 2.896, 18.77], [8.729, 5.019, 18.342], [4.236, 9.261, 24.265], [10.895, 9.815, 16.902], [0.77, 8.813, 18.722], [2.484, 6.494, 22.498], [7.734, 6.82, 24.31], [7.753, 2.71, 19.796], [7.732, 5.379, 22.784], [2.483, 3.966, 22.303], [10.974, 5.201, 20.525], [5.986, 3.963, 22.301], [4.232, 10.629, 22.789], [7.703, 8.833, 18.953], [9.482, 9.214, 22.304], [7.656, 6.792, 19.181], [0.734, 6.82, 24.312], [5.981, 1.242, 22.5], [7.733, 1.571, 24.31], [4.81, 2.733, 19.317], [0.802, 6.738, 19.326], [9.409, 3.316, 16.248], [9.482, 2.717, 23.885], [4.234, 4.012, 24.259], [6.015, 7.459, 20.169], [2.485, 7.965, 23.89], [2.483, 1.244, 22.499], [0.732, 1.572, 24.312], [4.234, 6.818, 24.31], [4.211, 10.308, 20.682], [7.74, 8.444, 14.62], [0.721, 5.874, 17.58], [0.733, 10.631, 22.788], [4.233, 5.379, 22.784], [9.48, 9.482, 20.001], [2.571, 7.425, 19.961], [5.996, 3.964, 20.177], [4.406, 6.563, 19.273], [7.795, 5.24, 20.675], [3.537, 5.724, 17.657], [9.873, 10.252, 15.058], [5.984, 7.966, 23.886], [2.483, 2.717, 23.888], [0.732, 9.262, 24.263], [6.003, 9.489, 20.07], [4.413, 8.578, 18.618], [4.554, 0.452, 16.199], [9.483, 1.241, 22.497], [2.474, 9.525, 20.03], [5.981, 9.214, 22.301], [7.663, 1.174, 18.341], [7.765, 10.584, 20.6], [5.984, 6.491, 22.495], [4.388, 5.21, 20.681], [7.73, 9.263, 24.26], [2.504, 3.082, 17.687], [7.733, 4.013, 24.262], [2.852, 10.69, 18.28], [0.73, 4.013, 24.259], [0.732, 5.381, 22.785], [9.483, 7.966, 23.889], [9.484, 6.493, 22.498], [0.757, 10.382, 20.675], [9.367, 3.946, 20.155], [10.001, 8.061, 16.426], [0.786, 1.093, 13.755], [4.413, 3.038, 16.03], [7.493, 6.996, 17.143], [8.964, 0.842, 12.999], [3.253, 4.481, 16.337], [4.895, 1.56, 14.266], [3.59, 5.696, 14.917], [9.509, 0.234, 18.293], [1.402, 4.3, 15.763], [6.548, 5.167, 15.487], [9.512, 7.421, 19.924], [9.008, 5.702, 15.395], [0.635, 2.937, 17.048], [8.008, 10.38, 14.644], [5.861, 0.457, 18.562], [0.965, 1.323, 16.156], [10.594, 6.436, 15.869], [7.564, 0.311, 16.326], [6.074, 5.361, 18.663], [9.239, 8.103, 12.006], [2.98, 0.253, 13.768], [7.879, 4.396, 16.718], [7.053, 2.849, 17.264], [6.749, 7.097, 15.524], [7.113, 1.89, 14.203]]}, "notes_on_the_results": {"known_limit": "Where our DFT code holds a lanthanide's 4f shell in the core, it uses pslibrary's PAW files with an added f projector. That projector was set by agreement with VASP, so a repeat in VASP isn't wholly independent. "}, "run_times": ["melt and quench of 2 cells with the learned potential PET-MAD, 64 runs (170 atoms): 2,602 to 6,623 s each on 4 vCPUs (AMD EPYC, Intel Xeon).", "r²SCAN relaxation in our DFT code, 128 runs (170 atoms): 112 to 731 s each on 16 vCPUs (AMD EPYC, Intel Xeon).", "HSE06 single point in our DFT code, 4 runs (170 atoms): 587 to 910 s each on 16 vCPUs (AMD EPYC, Intel Xeon)."]}